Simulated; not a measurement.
{"property": "XPS core-level shifts at a defect", "host": "bulk 2H-MoS₂", "formula": "MoS2", "space_group": "P6_3/mmc", "defect": "an interstitial H", "symbol": "H_i(+1)", "charge": 1, "series": ["Core-level shifts of the host's atoms around an interstitial guest in bulk 2H-MoS₂"], "method": "Every value is calculated by DFT, and not measured, in the plane-wave PAW program VASP 6.6.1. The cell has 120 sites, on the measured lattice (Physical Review B 65, 0921051, 2002), with one mean-value k-point, a cutoff of 320 eV and the PAW files H, Mo_sv and S_GW. The start is the lowest state of this charge in an earlier search of many sites, shapes and spins, in r²SCAN and HSE06. Its relaxation is in the meta-GGA r²SCAN, as a closed shell. That state's bonds, charges and core levels are used to choose at most three atoms, within 5.5 Å of the defect. On that structure, r²SCAN, the screened hybrid HSE06 and the GGA PBEsol give each one's binding energy as the difference of two total energies (ΔSCF), without and with a whole core hole. Its electron leaves the cell, the valence electrons relax, and the atoms and the other core electrons are held. The hole has no spin, and there is no spin–orbit coupling. Such an energy holds a constant of the PAW file, so only its shift is given, from a reference in the same supercell. Our own code aligns each cell with the perfect one by its far atoms' core levels, and takes out the potential of a charged defect's images, as Kumagai and Oba's point charges (Phys. Rev. B 89, 195205) in the crystal's calculated static permittivity. Bader charges are from critic2, with the smooth valence density summed in the whole density's basins, so they can differ from all-electron ones. The warm-ups start from neutral atoms' density, which in a charged cell draws a harmless warning from VASP's mixer (BRMIX).", "definitions": "A positive shift is to a higher binding energy. It's that between two peaks of one sample, with one Fermi level, in the limit of few defects. A defect that moves the Fermi level also moves all the peaks together, which isn't counted. A charged defect's own potential is counted, with no screening by free carriers or by a nearby defect of the other sign. The initial-state part is from the Kohn–Sham core level in the ground state, and the screening part is the rest, which is negative where the electrons screen the hole better than at the reference. The final state is the one that an SCF with a closed shell reached, and there are no satellites, widths or intensities. Few atoms lie beside a dilute defect, so a shift doesn't show that its peak could be seen. A small v is a vacancy.", "lab_check": "This method missed its lab check, whose mark was a mean miss of 25%. On 36 shifts of a host's atom with one or two known bonds changed, r²SCAN's mean miss was 0.63 eV, or 56% of the measured shifts' mean size (59% in HSE06 and 52% in PBEsol). Of the 34 that were measured at 0.3 eV or more, it gave 33 the right sign and 1 almost no shift, but it gave the smaller shift of Si–H in silicon the wrong sign. All are lines of O, C, Si, Ge or As, so no metal's line was checked, and none was measured at a lone defect in a bulk crystal. They are of the same bond at a surface, at an interface or in a film, where its strain, screening and charge differ. Our shift was too large in 13 of the 14 where our defect was charged (mostly O–H), and too small in 15 of the 22 where it was neutral. On 6 shifts between two forms of a guest, mostly in heavily doped or implanted samples, r²SCAN's mean miss was 2.55 eV (89%), with every sign right. Most of that miss is from two shifts in SiO₂ between forms of opposite charge, which it made about 2.5 times too large.", "known_error": "In our tests in r²SCAN, a cell about twice as large moved 35 shifts at 16 charged defects by a mean 0.02 eV (1.5% of their mean size) and at most 0.08, and 12 shifts at 6 neutral ones by a mean 0.04 eV (6%) and at most 0.15, at a deep defect in silicon. A cutoff of 600 eV with harder PAW files for the light elements moved 20 shifts by a mean 0.01 eV (0.7%). Like atoms' core levels in the perfect cells differ by up to 0.04 eV, and mostly by under 0.01, so a shift of under 0.1 eV means little. Searching 61 defects again, with three times the random moves, found a lower state at 7 of their 183 stable charges (4%).", "notes": ["H has no core level.", "In our tests on a few gas molecules, the frozen core of this PAW file for S made S 2p shifts about 6% larger than all-electron ΔSCF's in PySCF.", "In our test on one pair of gas molecules, the frozen core of this PAW file for Mo made the Mo 3d shift 7% larger than all-electron ΔSCF's in PySCF."], "lines": [{"line": "S 2p", "atom": "S2", "which": "an S that is bonded to H, and is on or near a site of its own, 1.4 Å from the nearest part of the defect", "neighbours_in_r²SCAN": "1 H at 1.37 Å and 3 Mo at 2.37 Å", "Bader_charge_in_r²SCAN_e": -0.5, "against": "the line of S in the perfect crystal", "shift_eV": {"r²SCAN": 2.13, "HSE06": 2.17, "PBEsol": 1.97}, "agreement_between_methods": "The three methods agree on the sign. They span 0.20 eV, or 10% of their mean size.", "parts_in_r²SCAN_eV": {"initial_state": 1.86, "screening": 0.27}, "alignment_and_images_included_in_r²SCAN_eV": 0.26, "reference_sites_in_r²SCAN": [{"neighbours": "3 Mo at 2.40 Å", "Bader_charge_e": -0.62}]}, {"line": "Mo 3d", "atom": "Mo9", "which": "of the Mo at and around the defect, the one with the largest initial-state shift, which is on or near a site of its own, 3.4 Å from the nearest part of the defect", "neighbours_in_r²SCAN": "6 S at 2.37 to 2.42 Å", "Bader_charge_in_r²SCAN_e": 1.23, "against": "the line of Mo in the perfect crystal", "shift_eV": {"r²SCAN": 0.44, "HSE06": 0.45, "PBEsol": 0.44}, "agreement_between_methods": "The three methods agree on the sign. They span 0.01 eV, or 2% of their mean size.", "parts_in_r²SCAN_eV": {"initial_state": 0.45, "screening": -0.01}, "alignment_and_images_included_in_r²SCAN_eV": 0.26, "reference_sites_in_r²SCAN": [{"neighbours": "6 S at 2.40 Å", "Bader_charge_e": 1.24}]}], "structure_in_r²SCAN": {"shape": "One H lies between the sites, with 1 S at 1.37 Å.", "largest_force_eV_per_Å": 0.02, "triplet_above_the_closed_shell_at_this_structure_and_k_point_eV": 1.21, "nearest_and_most_shifted_atoms": {"columns": "atom, x, y and z (Å from the defect's middle), Bader charge (e), and initial-state shift (eV; Mo 3d and S 2p) from its own site in the perfect crystal, or for one of the defect's own atoms from its reference", "rows": ["H1 0.000 0.000 0.000 +0.18 –", "S2 0.004 -0.005 -1.365 -0.50 +1.86", "S3 -1.581 0.901 1.806 -0.66 +0.26", "S4 1.594 0.901 1.805 -0.66 +0.26", "S5 0.006 -1.850 1.805 -0.66 +0.26", "Mo6 0.006 -0.016 3.362 +1.25 +0.22", "Mo7 -1.624 0.936 -2.810 +1.23 +0.45", "Mo8 1.633 0.936 -2.809 +1.23 +0.45", "Mo9 0.004 -1.887 -2.809 +1.23 +0.45", "S10 -1.591 2.759 -1.252 -0.62 +0.39", "S11 -3.185 -0.006 -1.252 -0.62 +0.39", "S12 1.599 2.760 -1.251 -0.62 +0.39", "S13 3.194 -0.005 -1.252 -0.62 +0.39", "S14 -1.592 -2.770 -1.252 -0.62 +0.39", "S15 1.601 -2.769 -1.252 -0.62 +0.39", "S16 0.006 3.646 1.800 -0.62 +0.18", "S17 0.005 -0.006 -4.328 -0.61 +0.44"]}, "primitive_cell_Å": ["3.1690 0.0000 0.0000", "-1.5845 2.7444 0.0000", "0.0000 0.0000 12.3240"], "supercell_matrix": [[4, 0, 0], [0, -1, -1], [3, 5, 0]], "nearest_image_Å": 12.7}, "run_times": ["r²SCAN relaxation in VASP, with core levels and a triplet's single point (121 atoms): 466 s on 16 vCPUs (AMD EPYC).", "r²SCAN relaxation of the perfect cell in VASP, with core levels (120 atoms): 196 s on 16 vCPUs (AMD EPYC).", "r²SCAN single point in VASP, and its Bader charges in critic2, 2 runs (120 to 121 atoms): 137 to 217 s each on 16 vCPUs (AMD EPYC).", "r²SCAN single points without a core hole and with each, in VASP, from a semilocal warm-up, 3 runs (120 to 121 atoms): 333 to 639 s each on 16 vCPUs (AMD EPYC, Intel Xeon).", "HSE06 single point without a core hole, in VASP, from a semilocal warm-up, 2 runs (120 to 121 atoms): 1,044 to 1,398 s each on 16 vCPUs (AMD EPYC).", "HSE06 single point with a core hole, in VASP, from a semilocal warm-up, 4 runs (120 to 121 atoms): 683 to 1,079 s each on 16 vCPUs (AMD EPYC, Intel Xeon).", "PBEsol single points without a core hole and with each, in VASP, from a semilocal warm-up, 3 runs (120 to 121 atoms): 154 to 291 s each on 16 vCPUs (AMD EPYC).", "PBEsol single point without a core hole, in VASP, from a semilocal warm-up (120 atoms): 152 s on 16 vCPUs (AMD EPYC)."]}